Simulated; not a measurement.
{"formula": "In2O3", "space_group": "Ia-3", "property": "relaxed structure and ground state", "method": {"name": "revPBE", "program": "dft", "in_general": "The crystal is relaxed with density functional theory in a plane-wave PAW code, using revPBE, a GGA functional, with spin. DFT starts from a learned potential's guess (PET-MAD or PET-OMat) where that lies near the starting structure, and from the starting structure too where the guess goes far. A few collinear magnetic orders are tried wherever a moment survives, and the relaxation keeps the starting symmetry unless such an order lowers it. All this is at 0 K, for perfectly ordered crystals, without zero-point energy, spin–orbit coupling, a Hubbard U or long-range dispersion forces."}, "values": {"volume_Å3_per_atom": 13.88, "density_g_per_cm3": 6.64, "formation_energy_eV_per_atom": -1.413, "band_gap_eV": 0.92, "least_direct_gap_eV": 0.92, "magnetic_order": "none"}, "structure": {"cell": {"a": 10.355}, "sites": [["In", "8a", 0, 0, 0], ["In", "24d", 0.2842, 0, 0.25], ["O", "48e", 0.0952, 0.1394, 0.6329]], "relaxed_in": "revPBE", "starting_structure": "a measured one from the Crystallography Open Database", "before_relaxation": {"space_group": "Ia-3", "cell": {"a": 10.117}, "sites": [["In", "8a", 0, 0, 0], ["In", "24d", 0.2837, 0, 0.25], ["O", "48e", 0.0942, 0.1412, 0.6296]]}}, "measured": ["Measured at an unlisted temperature: a = 10.117 Å (Marezio, Acta Crystallographica, 1966; COD 2310009). The relaxed volume is 7.2% larger. In the measured cell, the relaxed fractional coordinates put every atom within 0.04 Å of its measured place."], "notes_on_the_results": {"notes": ["Relaxed In₂O₃: space group Ia-3, 40 atoms in the primitive cell, 13.88 Å³ per atom, 6.64 g/cm³", "Neighbours: In1 has 6 O at 2.22 Å [InO₆ octahedron, angles 81 to 99°]. In2 has 6 O (2 at 2.18 and 4 at 2.26 Å). O has 4 In (1 at 2.18, 1 at 2.22 and 2 at 2.26 Å). The shortest In–In distance is 3.42 Å.", "Formation energy: −1.413 eV per atom, from tetragonal In (space group I4/mmm) and O₂ molecules.", "Magnetism: no moments survive from a start with parallel spins.", "Band gap (revPBE): 0.92 eV, direct, at Γ. The valence bands are as high at a point near k = (0.2, 0.05, 0), to within 0.01 eV. Here k is in the reciprocal axes of the conventional cell."]}, "run_times": {"this_calculation": ["The learned potential PET-MAD, first guess at the structure, which DFT may not use (40 atoms): 16 s on 4 vCPUs (Intel Xeon).", "revPBE single point, 2 runs (40 atoms): 13 s (5×5×5 k-mesh) and 24 s (3×3×3 k-mesh, spin-polarised) on 4 vCPUs (AMD EPYC).", "revPBE relaxation, 2 runs (40 atoms): 21 s (3×3×3 k-mesh, 6 steps) and 26 s (32 k-points, 2 steps) on 16 vCPUs (AMD EPYC).", "revPBE single point with band energies, 3 runs (40 atoms, 4×4×4 k-mesh): from 10 s (bands at 22 k-points) to 19 s (bands at 16 k-points) on 16 vCPUs, summing to 39 s.", "Together these used 26 vCPU-minutes."]}}